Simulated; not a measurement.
{"formula": "Nb4C2BiAs", "space_group": "P-6m2", "property": "optical response and colour of a metal", "method": {"name": "r²SCAN", "program": "dft", "known_error": "In our tests on 21 metals, its reflectance near 633 nm missed the measured one by 4 percentage points in the median, but by 19 to 28 in copper, TiN and AuAl₂, and in an earlier test by 38 in VN."}, "notes": ["The spectrum is that of independent particles, without local fields or spin–orbit coupling. The free electrons' damping isn't calculated, but taken as 0.1 eV. The transitions between bands are smeared by 0.1 eV, and their lifetimes, which would smooth peaks and dips, are left out.", "A reflectance is a flat surface's at normal incidence, and the colour is that of its mirror reflection in daylight. They and ε are means over polarisations. The film is free-standing and has that mean ε, and the sunlight is AM1.5G. The sphere is far smaller than the wavelength, and a value for a range is a mean over photon energy.", "The lowest plasmon is taken as the first energy at which ε₁ rises through zero with an ε₂ under 2, or under 5 if that zero is sharp. The strongest peak of energy loss can lie far higher. Over 8 eV ε₁ often grazes zero, so the plasmon can be many eV wide, and another zero could have counted. Its energy hasn't been tested against measurement."], "structure": {"cell": {"a": 3.364, "c": 12.689}, "sites": [["Nb", "2g", 0, 0, 0.356], ["Nb", "2h", "1/3", "2/3", 0.1828], ["C", "2i", "2/3", "1/3", 0.265], ["Bi", "1a", 0, 0, 0], ["As", "1d", "1/3", "2/3", 0.5]], "relaxed_in": "r²SCAN", "starting_structure": "a calculated one from the Open Quantum Materials Database"}, "values": {"unscreened_plasma_energy_of_free_electrons_eV": 4.38, "polarisation_of_plasmon_and_onset": "none, as they are those of the mean ε", "lowest_plasmon_eV": 20.38, "interband_onset_eV": null, "reflectance_percent": {"450 nm": 50, "550 nm": 55, "633 nm": 56, "650 nm": 56}, "permittivity_at_633_nm": {"ε1": -0.19, "ε2": 22}, "interband_ε2": {"0.5 eV": 65, "0.75 eV": 46, "1 eV": 32, "1.25 eV": 40, "1.5 eV": 36, "2 eV": 22, "3 eV": 13, "5 eV": 12}, "plasmonic_quality_−ε1/ε2_at_633_nm": 0.01, "colour_CIELAB": {"L*": 79, "a*": -1, "b*": 5, "C*": 5}, "sunlight_absorbed_by_an_opaque_piece_percent": 41, "daylight_through_a_10_nm_film_percent": 21, "width_of_hyperbolic_range_eV": 0.0, "absorption_of_a_small_sphere_in_water_um2_per_um3": {"400 to 700 nm": 14, "700 to 1350 nm": 4.2}, "mean_interband_ε2_from_800_to_2500_nm": 43}, "ground_state": {"method": "r²SCAN", "program": "dft", "energy_above_hull_meV_per_atom": 84, "magnetic_order": "none"}, "notes_on_the_results": {"notes": ["The free electrons' plasma energy is 4.38 eV (4.3 across c and 4.5 along c). The mean ε₁ first rises through zero at 0.96 eV, but with an ε₂ of 34 that is too damped to count as a plasmon. The lowest zero that is sharp, or has little loss, is the plasmon at 20.38 eV.", "Up to 8 eV, the mean ε₂ of the transitions between bands has a local peak of 41 at 1.3 eV. It is already over 1 at 0.3 eV, the lowest energy that is looked at, so no onset is given. A clear window, in which it stays under 1 just above the plasmon, is looked for only where the plasmon lies under 5 eV.", "At 633 nm, by axis, ε is 2.7 + 21i across c and −6.0 + 23i along c. Depending on the polarisation, it reflects 53% across c and 61% along c, a contrast of 9 points by the unrounded values.", "The absorption of a small sphere of it in water has no strong, clear peak between 0.5 and 5 eV, but rises to 40 μm² per μm³ by 5 eV. The sphere's plasmon needs ε₁ near −3.5 and a small ε₂.", "From 2.40 eV to 3.31 eV, ε₁ is negative for one polarisation and positive for another, and that is the widest of several such stretches. But to count as hyperbolic it has to be larger in size than ε₂ in both, and no such range is 0.05 eV wide. Within that stretch it comes nearest at 3.04 eV, where ε is 5.5 + 14i across c and −4.6 + 12i along c."]}, "run_times": {"this_property": ["r²SCAN single point with independent-particle optics (8 atoms, 676 k-points, 104 bands, k·p interpolation between the k-points): 74 s on 4 vCPUs (Intel Xeon)."]}}